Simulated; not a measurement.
{"formula": "CeRu4P12", "space_group": "Im-3", "property": "the f ion's valence, multiplet and levels, and the gap that they leave", "method": {"name": "the Hubbard-I limit, starting from the crystal as relaxed in r²SCAN", "program": "Elk 10.2.4; Quantum ESPRESSO 7.5 for the free ion's tabulated level and orbital", "run_in": "PBEsol", "as_run": ["Hubbard-I limit, from all-electron PBEsol without spin in Elk, with Ce's 4f electrons held in its core. The model omits their mixing with the bands, and their crystal field. The count is changed on every Ce at once, so a dilute one's levels may differ."], "by_quantity": ["band gap: PBEsol with Hubbard-I f levels", "effective moment of the f ion: the free ion's multiplets, at 300 K", "position of the lowest empty 4f level, valence of the f ion: Hubbard-I limit"], "in_general": "All-electron PBEsol holds the f electrons in the core. Half an electron more or fewer gives the energy to gain or lose one. The free ion's multiplets are added, scaled to the lanthanides' measured spectra and ionisation energies (NIST). Mixing, crystal field and relaxation are left out. The loss energy is within 0.4 eV of EuO's and Ce₂O₃'s measured gaps, the gain energy 1 eV under Eu₂O₃'s (arXiv:1203.6771, cond-mat/0503667). Elk gives the crystal's levels, Quantum ESPRESSO the free ion's level and orbital, and TRIQS its multiplets. Our own scripts integrate the orbital's repulsion, add these up and choose the valence.", "caveats": ["The f level, and any gap that it sets, moves by about 0.3 eV with the size of the sphere in which the f electrons are held."]}, "notes": ["Hubbard-I limit, from all-electron PBEsol without spin in Elk, with Ce's 4f electrons held in its core. The model omits their mixing with the bands, and their crystal field. The count is changed on every Ce at once, so a dilute one's levels may differ."], "values": {"f_ion's_valence_in_the_Hubbard-I_limit": 3, "energy_to_lift_an_f_electron_into_the_empty_bands_in_the_Hubbard-I_limit_in_eV": 2.2, "energy_to_bring_an_electron_from_the_filled_bands_into_the_f_shell_in_the_Hubbard-I_limit_in_eV": 3.9, "gap_in_the_Hubbard-I_limit_where_it_is_zero_or_a_4f_level_sets_it_in_eV": 0, "PBEsol_gap_of_the_bands_other_than_f_at_the_valence_in_the_Hubbard-I_limit_in_eV": 0, "free_f_ion's_effective_moment_at_300_K_in_μB": 2.6}, "structure": {"cell": {"a": 8.065}, "sites": [["Ce", "2a", 0, 0, 0], ["Ru", "8c", 0.25, 0.25, 0.25], ["P", "24g", 0, 0.1436, 0.3567]], "relaxed_in": "r²SCAN", "starting_structure": "a calculated one from the Materials Project"}, "notes_on_the_results": {"notes": ["Ce is trivalent here, with one 4f electron. For each Ce, it would cost 2.2 eV to lift one into the empty bands and 3.9 eV to bring one in from the filled bands.", "With trivalent Ce, the other bands are metallic in PBEsol, and the 4f levels lie those distances below and above the Fermi level.", "Before rounding, the two costs add up to 6.1 eV. Of that, −0.7 eV comes from Hund's rules and spin–orbit coupling. The other 6.8 eV is mostly the screened repulsion U between evenly spread 4f electrons, and partly the Fermi level's shift as the other bands fill or empty.", "The free ion's ground multiplet is ²F5/2, with g = 0.86 and a saturated moment of 2.1 μB, and the next lies 275 meV higher. Its effective moment at 300 K is 2.6 μB.", "Leaving the ion in an excited multiplet gives further strong peaks, which cost up to 2.2 eV more in inverse photoemission.", "In a metal, cerium's 4f electron mixes with the bands, which screens its moment, the more so the shallower its level lies."]}, "run_times": {"this_calculation": ["Elk, PBEsol all-electron ground state with f electrons in the core, 3 runs (17 atoms): 77 to 92 s each on 16 vCPUs (AMD EPYC), summing to 4.3 min."]}}